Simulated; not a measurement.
{"formula": "Cs2MnFe(CN)6", "space_group": "Fm-3m", "property": "band gap and magnetic moments under pressure", "method": {"name": "r²SCAN, from cells of slightly less and more volume with the shape and atoms relaxed, at 0 K", "program": "dft", "known_error": "In our tests of r²SCAN on nine mostly stiff crystals without moments, the gap's dE/d ln V was on average 1.0 eV from the measured one and its dE/dP 7 meV per GPa, though a soft crystal's error per GPa can be many times that, and those tests say nothing of a magnet's slopes."}, "notes": ["The remaining notes are on the crystal's structure and ground state.", "r²SCAN can choose the wrong magnetic order, or give one to a crystal that really has none."], "caution": "Some of these results are doubtful; see the notes after them.", "values": {"gap_slope_with_pressure_meV_per_GPa": -167, "gap_slope_with_log_volume_eV": 9.14, "least_direct_gap_slope_with_log_volume_eV": null, "log_moment_slope_with_log_volume": -0.02, "hydrostatic_bulk_modulus_GPa": 54.7}, "structure": {"cell": {"a": 10.488}, "sites": [["Cs", "8c", 0.25, 0.25, 0.25], ["Mn", "4a", 0, 0, 0], ["Fe", "4b", 0.5, 0.5, 0.5], ["C", "24e", 0.3211, 0, 0], ["N", "24e", 0.2096, 0, 0]], "relaxed_in": "r²SCAN", "starting_structure": "a calculated one from the Materials Project"}, "ground_state": {"method": "r²SCAN", "program": "dft", "energy_above_hull_meV_per_atom": 0, "band_gap_eV": 2.93, "magnetic_order": "ferromagnetic"}, "notes_on_the_results": {"notes": ["With 2% less and more volume (steps of 0.02 in ln V), and the shape and atoms relaxed, in the same magnetic order, the pressure changes by +1.15 and −1.03 GPa, which is a bulk modulus of 54.7 GPa.", "The r²SCAN gap changes by −184 meV when squeezed and by +182 meV when stretched, so dE/d ln V is 9.14 eV and dE/dP is −167.2 meV per GPa.", "The least direct gap changes by −136 meV when squeezed and by −35 meV when stretched. Those make no single slope. The squeezed side alone gives a dE/d ln V of 6.79 eV and the stretched side −1.77, and neither counts as a result.", "The integral of the spin density's size, which is 0.31 μB per atom, changes by +0.04% when squeezed and by −0.04% when stretched, so d ln m/d ln V is −0.02. The net moment doesn't change.", "The remaining notes are on the crystal's structure and ground state.", "The spins lie 7.4 Å or more apart and hardly couple, so they would be paramagnetic at all but the lowest temperatures.", "Without a U, the gap in r²SCAN of a compound with moments on an open d shell can be several times too narrow."]}, "run_times": {"this_property": ["r²SCAN relaxation in a fixed cell, 3 runs (16 atoms, 5×5×5 k-mesh, spin-polarised): from 11 s (2 steps) to 20 s (4 steps) on 16 vCPUs (AMD EPYC), summing to 46 s.", "r²SCAN single point with band energies, 3 runs (16 atoms, 5×5×5 k-mesh, spin-polarised): from 15 s (bands at 10 k-points) to 16 s (bands at 11 k-points) on 4 vCPUs (AMD EPYC), summing to 47 s.", "Together these used 15 vCPU-minutes."]}}